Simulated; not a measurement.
{"formula": "NaPTeO5", "space_group": "P-1", "property": "Seebeck coefficient against doping and temperature", "of": {"carriers": "electrons"}, "method": {"name": "Boltzmann equation at a constant relaxation time, on HSE06's bands with spin–orbit coupling, as our own script fitted them to its levels and r²SCAN's", "program": "The DFT code and BoltzTraP2 26.3.1", "known_error": "In our only tests with gaps over 1 eV in r²SCAN, on three oxides and TiCoSb, whose gaps reach 2.2 eV, it fell short of all 14 measured coefficients, typically by a third."}, "notes": ["BoltzTraP2 interpolated the bands from 335 k-points that symmetry leaves distinct, and misses further points near the edges by about 1 meV.", "Each mass is that of one parabolic band with as many electrons and the same conductivity or Seebeck coefficient.", "The values without an axis are for grains of all orientations side by side. In so low a symmetry the axes are the conductivity's principal ones, which are found anew at each doping and temperature.", "While one sign of carrier conducts, the coefficient depends on how the relaxation time changes with energy, and not on its length. The second set of values has scattering in proportion to the density of states, which in doped crystals missed measurements by more, nearly always falling short, and sometimes had the wrong sign.", "The highest power factor is sought among the dopings of 10¹⁷ to 10²¹ per cm³ that give the coefficient the carriers' own sign, and leave the Fermi level within 0.5 eV of the gap.", "Doping only moves the Fermi level in the static crystal's bands, which is crude at 10²¹ per cm³. Phonon drag and polarons are left out, and whether the crystal can be so doped or so heated isn't calculated.", "The remaining notes are on the crystal's structure and ground state.", "The gap in r²SCAN is typically 20 to 30% too narrow, by our tests."], "structure": {"cell": {"a": 5.637, "b": 6.529, "c": 6.834, "alpha": 103.14, "beta": 106.66, "gamma": 109.38}, "sites": [["Na", "2i", 0.1738, 0.3567, 0.1219], ["P", "2i", 0.1777, 0.3633, 0.6748], ["Te", "2i", 0.3804, 0.9443, 0.7448], ["O", "2i", 0.0396, 0.6419, 0.2397], ["O", "2i", 0.0508, 0.2121, 0.4253], ["O", "2i", 0.2612, 0.9326, 0.9795], ["O", "2i", 0.3739, 0.6099, 0.7012], ["O", "2i", 0.3769, 0.2755, 0.8015]], "relaxed_in": "r²SCAN", "starting_structure": "a calculated one from the Open Quantum Materials Database"}, "values": {"net_doping_per_cm3": [1e+18, 1e+19, 1e+20, 1e+21], "seebeck_coefficient_microvolt_per_K": {"300 K": [-595, -398, -208, -63], "600 K": [-684, -486, -290, -112], "900 K": [-728, -529, -332, -141]}, "seebeck_coefficient_with_scattering_by_density_of_states_microvolt_per_K": {"300 K": [-534, -337, -152, -19], "600 K": [-624, -426, -231, -59], "900 K": [-676, -478, -281, -97]}, "seebeck_coefficient_by_axis_microvolt_per_K": {"best conducting": {"300 K": [-601, -403, -214, -71], "600 K": [-690, -492, -296, -115], "900 K": [-730, -532, -334, -140]}, "second": {"300 K": [-594, -396, -206, -52], "600 K": [-677, -479, -283, -102], "900 K": [-722, -524, -326, -137]}, "third": {"300 K": [-584, -386, -196, -58], "600 K": [-677, -479, -284, -117], "900 K": [-732, -534, -337, -154]}}, "conductivity_over_relaxation_time_1e18_per_ohm_m_s": {"300 K": [0.019, 0.19, 1.8, 13], "600 K": [0.014, 0.14, 1.4, 11], "900 K": [0.011, 0.11, 1.1, 8.9]}, "conductivity_over_relaxation_time_by_axis_1e18_per_ohm_m_s": {"best conducting": {"300 K": [0.027, 0.27, 2.6, 21], "600 K": [0.022, 0.22, 2.1, 18], "900 K": [0.017, 0.17, 1.7, 14]}, "second": {"300 K": [0.019, 0.19, 1.8, 13], "600 K": [0.014, 0.14, 1.4, 10], "900 K": [0.011, 0.1, 1.0, 8.2]}, "third": {"300 K": [0.01, 0.1, 0.97, 5.8], "600 K": [0.0073, 0.072, 0.7, 5.1], "900 K": [0.0055, 0.055, 0.54, 4.4]}}, "fermi_level_above_the_conduction_band_bottom_eV": {"300 K": [-0.12, -0.06, 0.01, 0.13], "600 K": [-0.29, -0.17, -0.05, 0.11], "900 K": [-0.5, -0.32, -0.14, 0.07]}, "conductivity_mass_in_electron_masses": {"300 K": [1.5, 1.5, 1.6, 2.1], "600 K": [2.0, 2.0, 2.0, 2.6], "900 K": [2.5, 2.6, 2.6, 3.2]}, "seebeck_mass_in_electron_masses": {"300 K": [2.2, 2.2, 2.2, 2.1], "600 K": [2.2, 2.2, 2.2, 2.1], "900 K": [2.0, 2.0, 2.0, 1.9]}, "highest_power_factor_over_relaxation_time_1e10_W_per_m_K2_s": {"300 K": 8.6, "600 K": 16, "900 K": 19}, "doping_at_that_power_factor_per_cm3": {"300 K": 2e+20, "600 K": 4e+20, "900 K": 6e+20}, "seebeck_coefficient_at_that_power_factor_microvolt_per_K": {"300 K": -149, "600 K": -173, "900 K": -184}, "gap_of_these_bands_eV": 5.03}, "ground_state": {"method": "r²SCAN", "program": "dft", "energy_above_hull_meV_per_atom": 0, "magnetic_order": "none"}, "notes_on_the_results": {"notes": ["The bands are r²SCAN's, corrected by a fit to HSE06's own levels at 40 k-points. Near the edges the fit misses a point that is left out of it by about 4 meV, on average.", "The bands have a gap of 5.03 eV, against a gap of 4.23 eV in r²SCAN with spin–orbit coupling.", "Within 0.3 eV of their bottom, the conduction bands have minima at a point near k = (0.42, −0.33, 0.22) (2 valleys). Here k is in the reciprocal axes of the conventional cell. Valleys with a barrier of under 15 meV between them count as one."]}, "run_times": {"this_property": ["r²SCAN+SOC single point with band energies, 7 runs (16 atoms, 48 k-points): from 10 s (bands at 20 k-points) to 38 s (bands at 106 k-points) on 16 vCPUs (AMD EPYC), summing to 3.0 min.", "Gaussian-process model of a hybrid's correction to the bands, 3 runs: 1 to 2 s each on 4 vCPUs (AMD EPYC), summing to 4 s.", "HSE06+SOC single point with band energies, 2 runs (16 atoms, 18 k-points, light settings): 77 s (bands at 12 k-points) and 86 s (bands at 18 k-points) on 16 vCPUs (AMD EPYC).", "BoltzTraP2, band interpolation and Boltzmann transport (16 atoms, 8 bands, 335 irreducible k-points): 11 s on 4 vCPUs (AMD EPYC).", "BoltzTraP2, band interpolation and search for valleys (16 atoms, 8 bands, 335 irreducible k-points): 6 s on 4 vCPUs (AMD EPYC).", "Together these used 93 vCPU-minutes."]}}